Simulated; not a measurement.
{"formula": "CaZnGe2O6", "space_group": "C2/c", "property": "point defect", "of": {"defect": "Li on Zn's site"}, "method": {"name": "r²SCAN supercell at one k-point, searched from several starting structures in PBEsol, corrected for its size, and set against HSE06's band edges", "program": "VASP 6.6.1, with our DFT code for the band edges and the permittivity, and pydefect 0.10.1 for the correction", "known_error": "Twenty-four acceptors' levels were 0.26 eV from measured ones on average, and mostly too deep, and localised holes were up to 0.8 eV too deep; formation energies were 0.5 eV off for Schottky and Frenkel pairs, nearly all in halides, and a like calculation of neutral oxygen vacancies was 0.8 eV off."}, "notes": ["Charges from +1 to −1 were calculated, in a supercell of 80 atoms whose images lie 10.2 Å apart. There, at one mean-value k-point, away from Γ, VASP relaxed eight defect structures with PBEsol, and then, with r²SCAN, the best at each charge that the defect held. A relaxation stops, often at its first step in the second functional, once it is predicted to gain under 4 meV more in the first or 8 meV in the second, and that gain is counted. One that runs out of steps may have up to 50 meV left. The size correction (after Kumagai and Oba) uses a static permittivity of 9.9 to 10.4 by axis.", "The remaining notes are on the crystal's structure and ground state.", "The gap in r²SCAN is typically 20 to 30% too narrow, by our tests."], "caution": "Some of these results are doubtful; see the notes after them.", "values": {"host_band_gap_eV": 4.5, "stable_charges": [0, -1], "further_charges_may_be_stable": true, "transition_levels": [{"charges": "0/-1", "above_valence_band_eV": 0.99, "below_conduction_band_eV": 3.52, "kind": "hole localised at the defect"}], "formation_energy_with_fermi_level_at_valence_band_top_eV": {"0": 2.23, "-1": 3.21}, "formation_energy_with_fermi_level_in_mid_gap_eV": 0.96, "growth_for_these_energies": {"favours_the_defect": "most", "chemical_potentials_from_elements_at_0_K_eV": {"Li": -3.16, "Zn": -2.24}, "in_equilibrium_with": ["the phases into which the crystal would decompose, in its place", "O₂ gas at 1000 K and 1 bar", "solid CaGe₂O₅ from the Materials Project", "solid CaGeO₃ from the Materials Project", "solid Zn₂GeO₄ from Alexandria", "solid Li₂ZnGeO₄ from the Materials Project"]}, "unpaired_electrons": {"0": 1, "-1": 0}, "capture_of_a_carrier": {"charge_before": 0, "captures": "electron", "zero_phonon_line_eV": 3.52, "relaxation_energy_eV": 1.43, "mean_phonon_energy_meV": 55, "huang_rhys_factor": 25.8, "classical_barrier_to_nonradiative_capture_eV": 0.77, "emission_peak_if_radiative_eV": 2.09, "emission_width_at_300_K_eV": 0.74}}, "structure": {"cell": {"a": 10.173, "b": 8.958, "c": 5.434, "beta": 105.26}, "sites": [["Ca", "4e", 0, 0.1956, 0.25], ["Zn", "4e", 0, 0.5916, 0.25], ["Ge", "8f", 0.2157, 0.0986, 0.7732], ["O", "8f", 0.1085, 0.4076, 0.1343], ["O", "8f", 0.1372, 0.2631, 0.6564], ["O", "8f", 0.1413, 0.0294, 0.0153]], "relaxed_in": "r²SCAN", "starting_structure": "a measured one from the Crystallography Open Database"}, "ground_state": {"method": "r²SCAN", "program": "our DFT code", "energy_above_hull_meV_per_atom": 10, "magnetic_order": "none"}, "notes_on_the_results": {"notes": ["Aligned by the mean electrostatic potential, HSE06's valence-band top lies 0.88 eV below r²SCAN's, and its conduction-band bottom 0.34 eV above r²SCAN's, whose gap is 3.28 eV with the supercell's settings. Unless it is said below, a deep level stays put while those edges move, so its depth changes by that edge's shift.", "At the level (0/−1) the hole is localised on a pair of O that were 2.99 Å apart. Its energy is taken from the orbital that it empties, in the distorted cell with that orbital filled, since r²SCAN would spread it out, and moves with the valence-band top from r²SCAN to HSE06. It isn't known whether the defect can turn positive, since no starting structure put a second hole into the first one's distortion.", "At a charge of −1, it has 6 O at 2.08 to 2.20 Å, where Zn had 6 O at 2.07 to 2.17 Å. At a charge of 0 the defect has the localised hole. It is shared by two O, which close from 2.99 to 2.44 Å and hold 50% and 34% of its orbital.", "These energies put the crystal 10 meV per atom above its competing phases of other formulas, which is within the functional's error, so it is taken as level with them, which narrows the chemical potentials' range or fixes them.", "At a charge of 0 the defect can capture an electron from the conduction-band bottom, which frees 3.52 eV. The atoms then move, by 3.2 amu^½ Å in mass-weighted distance, and give 1.43 eV to phonons, so the emission peaks at 2.09 eV. Of that relaxation, 0.34 eV is the correction for the cell's size, mostly for the ions' polarisation beyond it. The motion and its forces are only those within the cell. By the forces that set off that motion, the phonons' mean energy is 55 meV, and so the Huang–Rhys factor is 26. That makes the band 0.66 eV wide at half its height in the cold, and 0.74 eV at 300 K. The two states' parabolas cross 0.77 eV up, which is the classical barrier to capture without light. Any error in HSE06's gap passes into these energies. Stiff modes rule the phonons' mean energy, so the Huang–Rhys factor is a lower bound. In our tests in GaN, this method's emission peaks were 0.15 to 0.9 eV too low.", "By this method a hole also traps itself in the perfect crystal, by 0.47 eV, so no more than the rest of its depth binds it to the defect.", "O₂ is taken as no richer than at 1000 K and 1 bar, and all else is at 0 K. With the Fermi level less than 1.29 eV below the conduction-band bottom its energy is below zero, so it would form until it had pushed the Fermi level back.", "Only the nearest neighbours are listed, so longer bonds may be left out. HSE06 often makes so wide a gap too narrow, by a few tenths of an eV or, in the widest, by over 2 eV, so levels may lie further from one edge or both than is given, and one just inside the true gap may be missed. The edges' error also passes into the formation energies of charged states, and of those with a shallow or localised carrier."]}, "run_times": {"this_property": ["Our DFT code, r²SCAN single point (20 atoms, 45 k-points): 20 s on 4 vCPUs (Intel Xeon Platinum 8488C).", "Our DFT code, HSE06 single point with band energies (20 atoms, 30 k-points, bands at 1 k-point): 74 s on 16 vCPUs (Intel Xeon).", "Our DFT code, r²SCAN single point with band energies (20 atoms, 90 k-points, bands at 4 k-points): 11 s on 4 vCPUs (AMD EPYC).", "Our DFT code, r²SCAN DFPT Γ-point phonons, permittivity and Born charges with their ground state (20 atoms, 45 k-points, further k-points of its own for the field's response): 44 s on 16 vCPUs (AMD EPYC).", "pydefect, finite-size charge corrections, 14 runs: 2 to 3 s each on 4 vCPUs, summing to 36 s.", "Its runs, timed or not, include those on the perfect crystal, and any on an element, but not those behind its hull of competing phases."]}}